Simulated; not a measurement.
{"formula": "Y2Ni6Ga", "space_group": "C2/m", "property": "orbital make-up of the electronic states", "method": {"name": "r²SCAN, with Löwdin's projections of the states", "program": "our DFT code", "known_error": "In our tests on 61 crystals, our DFT code and VASP agreed within 0.05 eV on a centre and 1 point on a share nine times in ten, but another choice of orbitals often changes a share by 10 to 60% of itself, and typically moves a centre by 0.1 eV, or by 0.3 for an early metal's d and 0.7 for a metal's p."}, "notes": ["Our DFT code projects the states on free atoms' orbitals, made orthogonal by Löwdin's method, and our own script averages over energy, so counts and shares are approximate.", "A shell's centre is the mean energy of the middle 80% of its filled states, over all its element's atoms, and its marks are the means around their 10% and 90% points. Its count includes its share of the bonds, so a formally empty shell has one too.", "Energies are from the Fermi level, and states are counted down to −12 eV, or −17 for Y 4d, Ga 4s and Ga 4p. A shell may have gaps between its marks, so its centre is a mean and needn't be a level. Weight in a distant band can pull a mark far out, and the centre too.", "Densities of states are of both spins, and are converged to about 5%, except beside narrow peaks and in dips. Those at the Fermi level are averaged over about 0.1 eV, so beside a steep edge they take in its tail.", "The rest of the states lies in shells that aren't named, such as most elements' outer s, or in no orbital, as between the atoms. Most metals' empty p shells aren't projected on, so their neighbours' counts and shares take in part of that weight.", "The d shell of Y is wide enough to take in part of the neighbours' states, so its weight in the filled states and at the Fermi level can be too high."], "structure": {"cell": {"a": 8.915, "b": 5.21, "c": 5.756, "beta": 103.62}, "sites": [["Y", "4i", 0.3573, 0, 0.1625], ["Ni", "4i", 0.1166, 0, 0.6672], ["Ni", "8j", 0.138, 0.2627, 0.3336], ["Ga", "2a", 0, 0, 0]], "relaxed_in": "r²SCAN", "starting_structure": "a calculated one from the Alexandria database"}, "values": {"filled_shells": {"Y 4d": {"electrons_per_atom": 2.3, "centre_eV": -2.61, "lower_mark_eV": -5.3, "upper_mark_eV": -0.8}, "Ni 3d": {"electrons_per_atom": 8.9, "centre_eV": -1.85, "lower_mark_eV": -3.3, "upper_mark_eV": -0.7}, "Ga 4s": {"electrons_per_atom": 1.2, "centre_eV": -7.43, "lower_mark_eV": -8.5, "upper_mark_eV": -3.5}, "Ga 4p": {"electrons_per_atom": 2.5, "centre_eV": -3.28, "lower_mark_eV": -5.5, "upper_mark_eV": -1.1}}, "states_at_the_fermi_level_per_eV_per_atom": 0.53, "mean_states_per_eV_per_atom_in_ranges_from_the_fermi_level": {"−1.5 to 0 eV": 1.7, "−0.3 to 0 eV": 0.58, "0 to 0.3 eV": 0.52, "0 to 1.5 eV": 0.51}, "shares_at_the_fermi_level_percent": {"Ni 3d": 62, "Y 4d": 14, "Ga 4p": 6, "Ga 4s": 1, "the rest": 18}, "states_at_the_fermi_level_per_eV_per_atom_of_its_element": {"Y 4d": 0.33, "Ni 3d": 0.49, "Ga 4s": 0.047, "Ga 4p": 0.28}}, "ground_state": {"method": "r²SCAN", "program": "our DFT code", "energy_above_hull_meV_per_atom": 59, "magnetic_order": "none"}, "notes_on_the_results": {"notes": ["Within 1.5 eV of the Fermi level the density of states, per eV and atom and averaged over about 0.1 eV, is highest (2.45) at −1.40 eV. Within 1.5 eV of the Fermi level it is lowest (0.42) at +1.10 eV."]}, "run_times": {"this_property": ["Our DFT code, r²SCAN single point with density of states (9 atoms, 448 k-points, 2,700-point k-mesh for the density of states): 45 s on 16 vCPUs (AMD EPYC)."]}}